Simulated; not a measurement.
{"formula": "Rb4K2Fe2O5", "space_group": "C2/m", "property": "orbital make-up of the electronic states", "method": {"name": "r²SCAN+U (U = 2.5 eV on Fe), with Löwdin's projections of the states", "program": "our DFT code", "known_error": "In our tests on eleven compounds of Cr to Ni, VASP's U, which acts on other orbitals than our DFT code's, gave the d states 1 to 9 points more of the valence edge, in one made the lowest empty state another band's, and moved the d states' centre up by up to 0.4 eV and the anion's p down by up to 0.6 in the five where those were compared, while another choice of orbitals often changes a share by 10 to 60% of itself."}, "notes": ["Our DFT code projects the states on free atoms' orbitals, made orthogonal by Löwdin's method, and our own script averages over energy, so counts and shares are approximate.", "A shell's centre is the mean energy of the middle 80% of its filled states, over all its element's atoms, and its marks are the means around their 10% and 90% points. Its count includes its share of the bonds, so a formally empty shell has one too.", "What a shell has below the lowest energy that is counted, as in the 2s bands of N, O and F, is left out, so its count can be short.", "Energies are from the valence-band top, and states are counted down to −12 eV, or −17 for Rb 4p and K 3p. A shell may have gaps between its marks, so its centre is a mean and needn't be a level. Weight in a distant band can pull a mark far out, and the centre too.", "The U lowers the filled states of the shell that it acts on and raises the empty ones, so these figures depend on its size.", "The shares of the highest filled and the lowest empty state are means over any states that are degenerate with them. Those within 0.3 eV can differ, since a flatter band nearby can outweigh that state.", "These states are calculated without spin–orbit coupling, which would split Rb 4p.", "The remaining notes are on the crystal's structure and ground state.", "In our tests on oxides, the gap in r²SCAN with a U missed measured ones by 0.5 eV on average, and was about as often too wide as too narrow.", "r²SCAN+U can choose the wrong magnetic order, or give one to a crystal that really has none."], "caution": "Some of these results are doubtful; see the notes after them.", "structure": {"cell": {"a": 6.903, "b": 11.776, "c": 6.854, "beta": 90.56}, "sites": [["Rb", "4g", 0, 0.2421, 0], ["Rb", "4i", 0.3336, 0, 0.6815], ["K", "4h", 0, 0.2213, 0.5], ["Fe", "4i", 0.1978, 0, 0.195], ["O", "2a", 0, 0, 0], ["O", "8j", 0.2048, 0.3626, 0.712]], "relaxed_in": "r²SCAN+U (U = 2.5 eV on Fe)", "starting_structure": "a calculated one from the Open Quantum Materials Database"}, "values": {"filled_shells": {"Rb 4p": {"electrons_per_atom": 5.9, "centre_eV": -11.28, "lower_mark_eV": -11.7, "upper_mark_eV": -10.8}, "K 3p": {"electrons_per_atom": 5.9, "centre_eV": -13.36, "lower_mark_eV": -13.5, "upper_mark_eV": -13.1}, "Fe 3d": {"electrons_per_atom": 6.1, "centre_eV": -3.11, "lower_mark_eV": -5.0, "upper_mark_eV": -0.2}, "O 2p": {"electrons_per_atom": 5.3, "centre_eV": -1.89, "lower_mark_eV": -3.9, "upper_mark_eV": -0.5}}, "shares_within_0.3_eV_of_the_valence_band_top_percent": {"O 2p": 45, "Fe 3d": 43, "the rest": 13}, "shares_within_0.3_eV_of_the_conduction_band_bottom_percent": {"Fe 3d": 14, "O 2p": 4, "the rest": 82}, "shares_of_the_highest_filled_state_percent": {"O 2p": 70, "Fe 3d": 25, "the rest": 5}, "shares_of_the_lowest_empty_state_percent": {"Fe 3d": 16, "O 2p": 1, "the rest": 83}}, "ground_state": {"method": "r²SCAN+U", "program": "our DFT code", "energy_above_hull_meV_per_atom": 0, "magnetic_order": "antiferromagnetic"}, "notes_on_the_results": {"notes": ["The highest energy at which Rb 4p holds most of the states is −10.51 eV, and the next band begins 5.15 eV above that. The highest energy at which K 3p holds most of the states is −13.06 eV, and the next band begins 1.20 eV above that.", "The rest of the states lies in shells that aren't named, such as most elements' outer s, or in no orbital, as between the atoms. At the conduction-band bottom it is so large that the named shells are a poor description. Most metals' empty p shells aren't projected on, so their neighbours' counts and shares take in part of that weight.", "The remaining notes are on the crystal's structure and ground state.", "The electrons with a U may settle in several states, and this is the lowest that a search found in this cell."]}, "run_times": {"this_property": ["Our DFT code, r²SCAN+U single point with density of states (26 atoms, 48 k-points, 320-point k-mesh for the density of states, spin-polarised): 97 s on 16 vCPUs (AMD EPYC)."]}}